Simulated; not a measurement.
{"formula": "Rb2KNa3Br6", "space_group": "C2/m", "property": "effective masses", "method": {"name": "r²SCAN+rVV10 without spin–orbit coupling or phonons, as the bare bands' conductivity masses, averaged over each edge's carriers at 300 K", "program": "The DFT code and BoltzTraP2 26.3.1", "known_error": "We have no test on bands as narrow as its holes', whose masses depend strongly on the functional, and whose real carriers often hop as small polarons, while in our tests the electrons' masses of 12 semiconductors were 8% off HSE06's."}, "notes": ["A carrier's mass is the harmonic mean over directions.", "The distance to the next band is the least at one k-point, among the states within 0.1 eV of the edge.", "The remaining notes are on the crystal's structure and ground state.", "The gap of a halide in r²SCAN+rVV10 is typically 25 to 35% too narrow, by our tests."], "structure": {"cell": {"a": 19.609, "b": 4.424, "c": 9.034, "beta": 104.75}, "sites": [["Rb", "4i", 0.3331, 0, 0.6666], ["K", "2a", 0, 0, 0], ["Na", "2c", 0, 0, 0.5], ["Na", "4i", 0.3336, 0, 0.1645], ["Br", "4i", 0.1572, 0, 0.606], ["Br", "4i", 0.1724, 0, 0.0604], ["Br", "4i", 0.4919, 0, 0.2617]], "relaxed_in": "r²SCAN+rVV10", "starting_structure": "a calculated one from the Alexandria database"}, "values": {"electron_mass_mₑ": 0.36, "electron_density_of_states_mass_mₑ": 0.36, "effective_density_of_conduction_states_at_300_K_per_cm3": 5.3e+18, "conduction_bottom_at": "Γ", "distance_to_the_next_conduction_band_eV": 1.39, "hole_mass_mₑ": 3.4, "hole_masses_by_direction_mₑ": {"at 16° from [10−1]": 3.2, "along b": 3.5, "at 26° from [101]": 3.6}, "hole_density_of_states_mass_mₑ": 4.4, "effective_density_of_valence_states_at_300_K_per_cm3": 2.3e+20, "valence_top_at": "Γ", "distance_to_the_next_valence_band_eV": 0.0}, "ground_state": {"method": "r²SCAN+rVV10", "program": "dft", "energy_above_hull_meV_per_atom": 26, "magnetic_order": "none"}, "run_times": {"this_property": ["r²SCAN+rVV10 single point with band energies, 6 runs (12 atoms, 24 k-points): from 8 s (bands at 50 k-points) to 23 s (bands at 320 k-points) on 16 vCPUs (Intel Xeon), summing to 87 s.", "BoltzTraP2, band interpolation and Boltzmann transport (12 atoms, 13 bands, 538 irreducible k-points): 21 s on 4 vCPUs (AMD EPYC).", "Together these used 25 vCPU-minutes."]}}